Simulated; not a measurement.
{"material": "amorphous Er₂Ti₂O₇ on GaN", "family": "amorphous insulators on GaN and silicon carbide", "design": {"channel": "GaN", "host": "Ti", "guest": "Er", "share": 0.5, "nitrogen": 0}, "what": "one periodic stack of amorphous Er₂Ti₂O₇ and GaN(0001), with two interfaces", "formula": "Er20Ga120Ti20H18N120O79", "method": "Quenched from the melt with the learned potential PET-MAD, and partly relaxed in r²SCAN (our DFT code) with the channel's inner planes held. The barriers use this stack's line-up, HSE06 edges for the channel, and dielectric-dependent PBE0 edges for the vibrating glass. The channel is two mirrored halves, whose backs are capped with hydrogen and face each other across a gap.", "check_against_measurements": {"summary": "Barriers for holes were compared with 18 photoemission values from three groups, mostly of simple oxides on GaN. A change of insulator within one group's values was 0.63 eV off, against 1.03 eV for predicting no change, but among the metal oxides alone it was hardly better than predicting no change. Barriers for electrons failed the same check (1.6 eV off, no better than no change), and oxynitrides, the interface's own dipole and the other properties are unchecked.", "properties": {"barrier for holes": {"bar": "missed, with an error in a change of 0.63 eV, where 0.5 was allowed and predicting no change gives 1.03", "least_change_taken_as_resolved": "0.65 eV"}}, "failed": {"barrier for electrons": "an error in a change of 1.63 eV, against a bar of 0.50 and 1.60 for predicting no change"}}, "known_limit": "Against 12 measured cases on GaN and SiC, ten of this method's conduction edges were within about 0.8 eV, as often high as low. MgO's was about 3 eV too low, and that of an oxide of Al and Ti 1.5 eV too high. So a change in the barrier for electrons between insulators was no better than predicting none. Where our DFT code holds a lanthanide's 4f shell in the core, it uses pslibrary's PAW files with an added f projector. That projector was set by agreement with VASP, so a repeat in VASP isn't wholly independent.", "caveats": ["The learned potential treated Er as Y. DFT has Er with its 4f shell in the core, so the edges leave out any 4f levels.", "By our own rule, a cell is partly crystallised if its cations' strongest Bragg peak is over half a perfect crystal's. Glassy ones have 0.15 to 0.4 of it, and some lie between.", "The hybrid's gaps of these glasses can miss those of real films by about 2 eV either way. Silica's is 9.9 eV against a measured 8.9 (Afanas'ev and Stesmans, 2000), and MgO's barriers on GaN are 2.3 eV for holes and 0.1 for electrons, against a measured 1.2 and 2.8 (Supardan and colleagues, 2019)."], "against_photoemission": "This very pair wasn't compared. In the check's TiO₂ on GaN, the insulator's conduction edge over the channel's valence edge is 0.53 eV above one group's measured value, and the barrier for holes is 0.34 eV above one group's measured value. This design may miss by another amount.", "quench_ps": 13.8, "partly_crystallised": false, "strongest_bragg_peak_of_the_cations": 0.266, "barriers_ev": {"electrons": 1.378, "holes": 0.832}, "r2scan_gap_at_one_k_point_ev": 2.408, "largest_force_left_ev_angstrom": 0.06, "structure_from_learned_potential": {"lattice_angstrom": [[9.567, 5.524, 0.0], [-9.567, 5.524, 0.0], [0.0, 0.0, 47.012]], "sites_fractional": [["Ga", 0.0015, 0.5033, 0.5961], ["Ga", 0.167, 0.8344, 0.5985], ["Ga", 0.0031, 0.0072, 0.5966], ["Ga", 0.1656, 0.336, 0.5963], ["Ga", 0.3329, 0.6684, 0.5962], ["Ga", 0.3302, 0.1685, 0.5985], ["Ga", 0.5004, 0.507, 0.5962], ["Ga", 0.6702, 0.8371, 0.5943], ["Ga", 0.5014, 0.0053, 0.5973], ["Ga", 0.6673, 0.3369, 0.5971], ["Ga", 0.8346, 0.6719, 0.5963], ["Ga", 0.8346, 0.1722, 0.5951], ["N", 0.1668, 0.6703, 0.5828], ["N", 0.3326, 0.0027, 0.5845], ["N", 0.1683, 0.1705, 0.583], ["N", 0.3307, 0.502, 0.5827], ["N", 0.5013, 0.8374, 0.5835], ["N", 0.4981, 0.3342, 0.584], ["N", 0.6695, 0.6704, 0.5818], ["N", 0.8366, 0.0062, 0.5824], ["N", 0.6659, 0.1705, 0.5825], ["N", 0.834, 0.5042, 0.5836], ["N", 0.0033, 0.8387, 0.5837], ["N", 0.0011, 0.3381, 0.5821], ["Ga", 0.1666, 0.6674, 0.5416], ["Ga", 0.333, 0.0004, 0.5424], ["Ga", 0.1673, 0.1672, 0.5416], ["Ga", 0.3328, 0.5001, 0.5415], ["Ga", 0.4999, 0.834, 0.5416], ["Ga", 0.4994, 0.3328, 0.5422], ["Ga", 0.6671, 0.6666, 0.541], ["Ga", 0.8344, 0.0011, 0.5411], ["Ga", 0.6662, 0.1671, 0.5414], ["Ga", 0.8333, 0.5003, 0.5418], ["Ga", 0.0009, 0.8341, 0.542], ["Ga", 0.0005, 0.3342, 0.5412], ["N", 0.0, 0.5, 0.528], ["N", 0.1667, 0.8333, 0.528], ["N", 0.0, 0.0, 0.528], ["N", 0.1667, 0.3333, 0.528], ["N", 0.3333, 0.6667, 0.528], ["N", 0.3333, 0.1667, 0.528], ["N", 0.5, 0.5, 0.528], ["N", 0.6667, 0.8333, 0.528], ["N", 0.5, 0.0, 0.528], ["N", 0.6667, 0.3333, 0.528], ["N", 0.8333, 0.6667, 0.528], ["N", 0.8333, 0.1667, 0.528], ["Ga", 0.0, 0.5, 0.4863], ["Ga", 0.1667, 0.8333, 0.4863], ["Ga", 0.0, 0.0, 0.4863], ["Ga", 0.1667, 0.3333, 0.4863], ["Ga", 0.3333, 0.6667, 0.4863], ["Ga", 0.3333, 0.1667, 0.4863], ["Ga", 0.5, 0.5, 0.4863], ["Ga", 0.6667, 0.8333, 0.4863], ["Ga", 0.5, 0.0, 0.4863], ["Ga", 0.6667, 0.3333, 0.4863], ["Ga", 0.8333, 0.6667, 0.4863], ["Ga", 0.8333, 0.1667, 0.4863], ["N", 0.1667, 0.6667, 0.4727], ["N", 0.3333, 1.0, 0.4727], ["N", 0.1667, 0.1667, 0.4727], ["N", 0.3333, 0.5, 0.4727], ["N", 0.5, 0.8333, 0.4727], ["N", 0.5, 0.3333, 0.4727], ["N", 0.6667, 0.6667, 0.4727], ["N", 0.8333, 1.0, 0.4727], ["N", 0.6667, 0.1667, 0.4727], ["N", 0.8333, 0.5, 0.4727], ["N", 0.0, 0.8333, 0.4727], ["N", 1.0, 0.3333, 0.4727], ["Ga", 0.1667, 0.6667, 0.4311], ["Ga", 0.3333, 1.0, 0.4311], ["Ga", 0.1667, 0.1667, 0.4311], ["Ga", 0.3333, 0.5, 0.4311], ["Ga", 0.5, 0.8333, 0.4311], ["Ga", 0.5, 0.3333, 0.4311], ["Ga", 0.6667, 0.6667, 0.4311], ["Ga", 0.8333, 1.0, 0.4311], ["Ga", 0.6667, 0.1667, 0.4311], ["Ga", 0.8333, 0.5, 0.4311], ["Ga", 0.0, 0.8333, 0.4311], ["Ga", 1.0, 0.3333, 0.4311], ["N", 0.0, 0.5, 0.4175], ["N", 0.1667, 0.8333, 0.4175], ["N", 0.0, 0.0, 0.4175], ["N", 0.1667, 0.3333, 0.4175], ["N", 0.3333, 0.6667, 0.4175], ["N", 0.3333, 0.1667, 0.4175], ["N", 0.5, 0.5, 0.4175], ["N", 0.6667, 0.8333, 0.4175], ["N", 0.5, 0.0, 0.4175], ["N", 0.6667, 0.3333, 0.4175], ["N", 0.8333, 0.6667, 0.4175], ["N", 0.8333, 0.1667, 0.4175], ["Ga", 0.0, 0.5, 0.3758], ["Ga", 0.1667, 0.8333, 0.3758], ["Ga", 0.0, 0.0, 0.3758], ["Ga", 0.1667, 0.3333, 0.3758], ["Ga", 0.3333, 0.6667, 0.3758], ["Ga", 0.3333, 0.1667, 0.3758], ["Ga", 0.5, 0.5, 0.3758], ["Ga", 0.6667, 0.8333, 0.3758], ["Ga", 0.5, 0.0, 0.3758], ["Ga", 0.6667, 0.3333, 0.3758], ["Ga", 0.8333, 0.6667, 0.3758], ["Ga", 0.8333, 0.1667, 0.3758], ["N", 0.1667, 0.6667, 0.3622], ["N", 0.3333, 1.0, 0.3622], ["N", 0.1667, 0.1667, 0.3622], ["N", 0.3333, 0.5, 0.3622], ["N", 0.5, 0.8333, 0.3622], ["N", 0.5, 0.3333, 0.3622], ["N", 0.6667, 0.6667, 0.3622], ["N", 0.8333, 1.0, 0.3622], ["N", 0.6667, 0.1667, 0.3622], ["N", 0.8333, 0.5, 0.3622], ["N", 0.0, 0.8333, 0.3622], ["N", 1.0, 0.3333, 0.3622], ["H", 0.3333, 1.0, 0.3405], ["H", 0.1667, 0.1667, 0.3405], ["H", 0.3333, 0.5, 0.3405], ["H", 0.5, 0.8333, 0.3405], ["H", 0.6667, 0.6667, 0.3405], ["H", 0.6667, 0.1667, 0.3405], ["H", 0.8333, 0.5, 0.3405], ["H", 0.0, 0.8333, 0.3405], ["H", 1.0, 0.3333, 0.3405], ["Ga", 0.0001, 0.4962, 0.0012], ["Ga", 0.156, 0.823, 0.9991], ["Ga", 0.9964, 0.9979, 0.0071], ["Ga", 0.1651, 0.3358, 0.9994], ["Ga", 0.3292, 0.6642, 0.9996], ["Ga", 0.3311, 0.1641, 0.9995], ["Ga", 0.4956, 0.5003, 0.9988], ["Ga", 0.6566, 0.831, 0.9991], ["Ga", 0.4922, 0.9941, 0.9999], ["Ga", 0.6652, 0.3335, 0.9992], ["Ga", 0.8257, 0.6651, 0.0012], ["Ga", 0.8348, 0.1692, 0.9998], ["N", 0.1642, 0.6638, 0.0142], ["N", 0.3252, 0.9945, 0.0132], ["N", 0.1641, 0.167, 0.013], ["N", 0.3303, 0.4982, 0.0138], ["N", 0.4942, 0.8314, 0.0143], ["N", 0.4974, 0.3331, 0.013], ["N", 0.6596, 0.6668, 0.0138], ["N", 0.8279, 0.9976, 0.0129], ["N", 0.6631, 0.1634, 0.0125], ["N", 0.8317, 0.4993, 0.0137], ["N", 0.9944, 0.8306, 0.0147], ["N", 0.9989, 0.3298, 0.0149], ["Ga", 0.167, 0.6664, 0.0552], ["Ga", 0.3324, 0.999, 0.0547], ["Ga", 0.1685, 0.169, 0.0556], ["Ga", 0.3335, 0.5003, 0.055], ["Ga", 0.4989, 0.8329, 0.0552], ["Ga", 0.5003, 0.3341, 0.0546], ["Ga", 0.6651, 0.6665, 0.055], ["Ga", 0.8306, 0.9995, 0.0556], ["Ga", 0.6659, 0.1664, 0.0546], ["Ga", 0.8331, 0.4994, 0.0551], ["Ga", 0.9999, 0.8314, 0.0562], ["Ga", 0.0003, 0.3331, 0.0556], ["N", 0.0, 0.5, 0.0689], ["N", 0.1667, 0.8333, 0.0689], ["N", 0.0, 0.0, 0.0689], ["N", 0.1667, 0.3333, 0.0689], ["N", 0.3333, 0.6667, 0.0689], ["N", 0.3333, 0.1667, 0.0689], ["N", 0.5, 0.5, 0.0689], ["N", 0.6667, 0.8333, 0.0689], ["N", 0.5, 0.0, 0.0689], ["N", 0.6667, 0.3333, 0.0689], ["N", 0.8333, 0.6667, 0.0689], ["N", 0.8333, 0.1667, 0.0689], ["Ga", 0.0, 0.5, 0.1105], ["Ga", 0.1667, 0.8333, 0.1105], ["Ga", 0.0, 0.0, 0.1105], ["Ga", 0.1667, 0.3333, 0.1105], ["Ga", 0.3333, 0.6667, 0.1105], ["Ga", 0.3333, 0.1667, 0.1105], ["Ga", 0.5, 0.5, 0.1105], ["Ga", 0.6667, 0.8333, 0.1105], ["Ga", 0.5, 0.0, 0.1105], ["Ga", 0.6667, 0.3333, 0.1105], ["Ga", 0.8333, 0.6667, 0.1105], ["Ga", 0.8333, 0.1667, 0.1105], ["N", 0.1667, 0.6667, 0.1241], ["N", 0.3333, 1.0, 0.1241], ["N", 0.1667, 0.1667, 0.1241], ["N", 0.3333, 0.5, 0.1241], ["N", 0.5, 0.8333, 0.1241], ["N", 0.5, 0.3333, 0.1241], ["N", 0.6667, 0.6667, 0.1241], ["N", 0.8333, 1.0, 0.1241], ["N", 0.6667, 0.1667, 0.1241], ["N", 0.8333, 0.5, 0.1241], ["N", 0.0, 0.8333, 0.1241], ["N", 1.0, 0.3333, 0.1241], ["Ga", 0.1667, 0.6667, 0.1657], ["Ga", 0.3333, 1.0, 0.1657], ["Ga", 0.1667, 0.1667, 0.1657], ["Ga", 0.3333, 0.5, 0.1657], ["Ga", 0.5, 0.8333, 0.1657], ["Ga", 0.5, 0.3333, 0.1657], ["Ga", 0.6667, 0.6667, 0.1657], ["Ga", 0.8333, 1.0, 0.1657], ["Ga", 0.6667, 0.1667, 0.1657], ["Ga", 0.8333, 0.5, 0.1657], ["Ga", 0.0, 0.8333, 0.1657], ["Ga", 1.0, 0.3333, 0.1657], ["N", 0.0, 0.5, 0.1793], ["N", 0.1667, 0.8333, 0.1793], ["N", 0.0, 0.0, 0.1793], ["N", 0.1667, 0.3333, 0.1793], ["N", 0.3333, 0.6667, 0.1793], ["N", 0.3333, 0.1667, 0.1793], ["N", 0.5, 0.5, 0.1793], ["N", 0.6667, 0.8333, 0.1793], ["N", 0.5, 0.0, 0.1793], ["N", 0.6667, 0.3333, 0.1793], ["N", 0.8333, 0.6667, 0.1793], ["N", 0.8333, 0.1667, 0.1793], ["Ga", 0.0, 0.5, 0.221], ["Ga", 0.1667, 0.8333, 0.221], ["Ga", 0.0, 0.0, 0.221], ["Ga", 0.1667, 0.3333, 0.221], ["Ga", 0.3333, 0.6667, 0.221], ["Ga", 0.3333, 0.1667, 0.221], ["Ga", 0.5, 0.5, 0.221], ["Ga", 0.6667, 0.8333, 0.221], ["Ga", 0.5, 0.0, 0.221], ["Ga", 0.6667, 0.3333, 0.221], ["Ga", 0.8333, 0.6667, 0.221], ["Ga", 0.8333, 0.1667, 0.221], ["N", 0.1667, 0.6667, 0.2346], ["N", 0.3333, 1.0, 0.2346], ["N", 0.1667, 0.1667, 0.2346], ["N", 0.3333, 0.5, 0.2346], ["N", 0.5, 0.8333, 0.2346], ["N", 0.5, 0.3333, 0.2346], ["N", 0.6667, 0.6667, 0.2346], ["N", 0.8333, 1.0, 0.2346], ["N", 0.6667, 0.1667, 0.2346], ["N", 0.8333, 0.5, 0.2346], ["N", 0.0, 0.8333, 0.2346], ["N", 1.0, 0.3333, 0.2346], ["H", 0.3333, 1.0, 0.2563], ["H", 0.1667, 0.1667, 0.2563], ["H", 0.3333, 0.5, 0.2563], ["H", 0.5, 0.8333, 0.2563], ["H", 0.6667, 0.6667, 0.2563], ["H", 0.6667, 0.1667, 0.2563], ["H", 0.8333, 0.5, 0.2563], ["H", 0.0, 0.8333, 0.2563], ["H", 1.0, 0.3333, 0.2563], ["Er", 0.3252, 0.5054, 0.711], ["O", 0.8196, 0.4401, 0.8533], ["Ti", 0.7567, 0.3005, 0.7591], ["Ti", 0.661, 0.654, 0.7106], ["O", 0.7727, 0.4212, 0.7897], ["O", 0.5175, 0.6902, 0.6951], ["Er", 0.3061, 0.0003, 0.6708], ["Er", 0.1707, 0.6553, 0.8848], ["Er", 0.8396, 0.1132, 0.7131], ["O", 0.3004, 0.3231, 0.683], ["O", 0.8574, 0.847, 0.9104], ["O", 0.6845, 0.1566, 0.7849], ["O", 0.5187, 0.0243, 0.6367], ["O", 0.1551, 0.9944, 0.8027], ["O", 0.0123, 0.2053, 0.682], ["O", 0.1684, 0.3559, 0.96], ["Ti", 0.8279, 0.771, 0.8264], ["O", 0.8735, 0.9502, 0.8117], ["O", 0.7847, 0.6957, 0.7384], ["O", 0.3293, 0.1573, 0.9608], ["O", 0.0969, 0.4925, 0.851], ["O", 0.8332, 0.203, 0.6336], ["O", 0.1284, 0.3057, 0.6348], ["O", 0.864, 0.3516, 0.9149], ["O", 0.0606, 0.2169, 0.852], ["O", 0.9885, 0.9092, 0.8521], ["Ti", 0.4921, 0.4654, 0.8265], ["O", 0.9212, 0.0321, 0.745], ["Er", 0.8903, 0.5533, 0.9387], ["O", 0.9086, 0.2693, 0.751], ["O", 0.9984, 0.0081, 0.6366], ["Ti", 0.6826, 0.172, 0.6572], ["O", 0.4822, 0.1429, 0.9108], ["Ti", 0.9778, 0.837, 0.889], ["O", 0.3403, 0.0742, 0.7235], ["Ti", 0.3199, 0.507, 0.9347], ["Er", 0.6764, 0.6975, 0.9334], ["O", 0.6718, 0.3435, 0.6368], ["Er", 0.4948, 0.3716, 0.6597], ["O", 0.1682, 0.4978, 0.9157], ["Ti", 0.2599, 0.9869, 0.8329], ["O", 0.6839, 0.1482, 0.8617], ["O", 0.6879, 0.5042, 0.9124], ["Er", 0.5228, 0.8249, 0.6626], ["O", 0.4798, 0.9774, 0.9602], ["Er", 0.9016, 0.2798, 0.8702], ["O", 0.3232, 0.8122, 0.6817], ["O", 0.0882, 0.2116, 0.7989], ["O", 0.624, 0.3435, 0.7419], ["Er", 0.662, 0.5336, 0.7689], ["O", 0.342, 0.6632, 0.9607], ["O", 0.8449, 0.3231, 0.6796], ["Er", 0.9673, 0.5289, 0.8152], ["Er", 0.6747, 0.1591, 0.9354], ["Er", 0.2744, 0.9645, 0.9369], ["O", 0.8012, 0.8412, 0.6873], ["Er", 0.1072, 0.009, 0.7353], ["O", 0.5162, 0.5308, 0.735], ["Ti", 0.4793, 0.8244, 0.9354], ["O", 0.9994, 0.4754, 0.9628], ["O", 0.8059, 0.661, 0.9629], ["O", 0.3346, 0.8264, 0.9112], ["O", 0.333, 0.3676, 0.9124], ["O", 0.6761, 0.0349, 0.6793], ["Er", 0.6502, 0.2505, 0.8236], ["Ti", 0.0697, 0.0726, 0.8245], ["Ti", 0.1909, 0.6781, 0.6591], ["O", 0.5289, 0.1899, 0.6812], ["O", 0.3158, 0.4439, 0.8291], ["Ti", 0.7246, 0.5073, 0.8739], ["O", 0.4699, 0.6663, 0.916], ["Ti", 0.1526, 0.1802, 0.6643], ["O", 0.907, 0.2912, 0.8198], ["O", 0.5038, 0.3604, 0.8008], ["O", 0.6062, 0.963, 0.9115], ["Ti", 0.0718, 0.662, 0.7261], ["O", 0.6378, 0.6387, 0.8124], ["O", 0.1577, 0.4991, 0.6773], ["O", 0.179, 0.3589, 0.7421], ["O", 0.9883, 0.6721, 0.8978], ["O", 0.554, 0.4044, 0.8576], ["O", 0.2055, 0.6077, 0.7335], ["O", 0.1185, 0.7974, 0.9614], ["O", 0.6941, 0.8463, 0.6335], ["Ti", 0.0061, 0.3302, 0.9375], ["O", 0.4846, 0.5015, 0.9593], ["Ti", 0.0906, 0.4422, 0.7547], ["O", 0.9984, 0.2154, 0.9083], ["Er", 0.8645, 0.1103, 0.7856], ["O", 0.0984, 0.8167, 0.7416], ["O", 0.445, 0.0692, 0.8321], ["Ti", 0.0126, 0.3499, 0.6591], ["O", 0.2355, 0.1228, 0.8498], ["O", 0.6354, 0.8358, 0.9602], ["O", 0.0377, 0.6615, 0.6872], ["O", 0.6542, 0.1352, 0.7304], ["O", 0.778, 0.6816, 0.8634], ["Er", 0.4805, 0.0022, 0.8779], ["Er", 0.1673, 0.191, 0.8898], ["O", 0.1407, 0.9857, 0.904], ["Ti", 0.525, 0.1823, 0.7207], ["O", 0.1262, 0.4905, 0.7926], ["Er", 0.4879, 0.3268, 0.934], ["O", 0.1766, 0.8227, 0.6379], ["O", 0.9439, 0.5057, 0.7451], ["O", 0.8467, 0.693, 0.6362], ["O", 0.6673, 0.3328, 0.9599], ["O", 0.3077, 0.1656, 0.6389], ["O", 0.1324, 0.0338, 0.687], ["O", 0.6717, 0.5251, 0.6866], ["O", 0.9139, 0.6988, 0.809], ["O", 0.859, 0.1858, 0.9607], ["Er", 0.8441, 0.5229, 0.6648], ["O", 0.331, 0.6841, 0.6352], ["Ti", 0.8444, 0.8492, 0.6515], ["Ti", 0.1277, 0.3703, 0.8236], ["O", 0.0127, 0.5099, 0.636], ["O", 0.2384, 0.8399, 0.8557], ["O", 0.5015, 0.5234, 0.6337]]}, "structure_after_r2scan": {"lattice_angstrom": [[9.567, 5.524, 0.0], [-9.567, 5.524, 0.0], [0.0, 0.0, 47.012]], "sites_fractional": [["Ga", 0.0029, 0.5029, 0.5962], ["Ga", 0.1685, 0.8343, 0.5984], ["Ga", 0.0033, 0.0058, 0.5966], ["Ga", 0.1667, 0.3351, 0.596], ["Ga", 0.3352, 0.6689, 0.5967], ["Ga", 0.3322, 0.1685, 0.5984], ["Ga", 0.5015, 0.5051, 0.5967], ["Ga", 0.6702, 0.836, 0.595], ["Ga", 0.5032, 0.0045, 0.5975], ["Ga", 0.6682, 0.3363, 0.5976], ["Ga", 0.8353, 0.6703, 0.5963], ["Ga", 0.8357, 0.172, 0.5953], ["N", 0.1686, 0.6699, 0.5831], ["N", 0.3346, 0.0025, 0.5846], ["N", 0.1692, 0.1695, 0.5831], ["N", 0.3325, 0.5021, 0.583], ["N", 0.5027, 0.8372, 0.5835], ["N", 0.4999, 0.3335, 0.584], ["N", 0.6702, 0.6699, 0.5822], ["N", 0.8366, 0.0052, 0.5828], ["N", 0.6672, 0.1703, 0.5829], ["N", 0.8351, 0.5031, 0.5837], ["N", 0.0041, 0.8377, 0.5837], ["N", 0.0022, 0.3377, 0.5822], ["Ga", 0.167, 0.6674, 0.5418], ["Ga", 0.3334, 0.0005, 0.5425], ["Ga", 0.1674, 0.167, 0.5417], ["Ga", 0.3331, 0.5003, 0.5417], ["Ga", 0.5002, 0.8341, 0.5418], ["Ga", 0.4998, 0.3328, 0.5423], ["Ga", 0.6671, 0.6667, 0.5412], ["Ga", 0.8341, 0.0009, 0.5414], ["Ga", 0.6663, 0.1672, 0.5417], ["Ga", 0.8333, 0.5001, 0.5419], ["Ga", 0.001, 0.8339, 0.542], ["Ga", 0.0006, 0.3342, 0.5412], ["N", 0.0, 0.5, 0.528], ["N", 0.1667, 0.8333, 0.528], ["N", 0.0, 0.0, 0.528], ["N", 0.1667, 0.3333, 0.528], ["N", 0.3333, 0.6667, 0.528], ["N", 0.3333, 0.1667, 0.528], ["N", 0.5, 0.5, 0.528], ["N", 0.6667, 0.8333, 0.528], ["N", 0.5, 0.0, 0.528], ["N", 0.6667, 0.3333, 0.528], ["N", 0.8333, 0.6667, 0.528], ["N", 0.8333, 0.1667, 0.528], ["Ga", 0.0, 0.5, 0.4863], ["Ga", 0.1667, 0.8333, 0.4863], ["Ga", 0.0, 0.0, 0.4863], ["Ga", 0.1667, 0.3333, 0.4863], ["Ga", 0.3333, 0.6667, 0.4863], ["Ga", 0.3333, 0.1667, 0.4863], ["Ga", 0.5, 0.5, 0.4863], ["Ga", 0.6667, 0.8333, 0.4863], ["Ga", 0.5, 0.0, 0.4863], ["Ga", 0.6667, 0.3333, 0.4863], ["Ga", 0.8333, 0.6667, 0.4863], ["Ga", 0.8333, 0.1667, 0.4863], ["N", 0.1667, 0.6667, 0.4727], ["N", 0.3333, 1.0, 0.4727], ["N", 0.1667, 0.1667, 0.4727], ["N", 0.3333, 0.5, 0.4727], ["N", 0.5, 0.8333, 0.4727], ["N", 0.5, 0.3333, 0.4727], ["N", 0.6667, 0.6667, 0.4727], ["N", 0.8333, 1.0, 0.4727], ["N", 0.6667, 0.1667, 0.4727], ["N", 0.8333, 0.5, 0.4727], ["N", 0.0, 0.8333, 0.4727], ["N", 1.0, 0.3333, 0.4727], ["Ga", 0.1667, 0.6667, 0.4311], ["Ga", 0.3333, 1.0, 0.4311], ["Ga", 0.1667, 0.1667, 0.4311], ["Ga", 0.3333, 0.5, 0.4311], ["Ga", 0.5, 0.8333, 0.4311], ["Ga", 0.5, 0.3333, 0.4311], ["Ga", 0.6667, 0.6667, 0.4311], ["Ga", 0.8333, 1.0, 0.4311], ["Ga", 0.6667, 0.1667, 0.4311], ["Ga", 0.8333, 0.5, 0.4311], ["Ga", 0.0, 0.8333, 0.4311], ["Ga", 1.0, 0.3333, 0.4311], ["N", 0.0, 0.5, 0.4175], ["N", 0.1667, 0.8333, 0.4175], ["N", 0.0, 0.0, 0.4175], ["N", 0.1667, 0.3333, 0.4175], ["N", 0.3333, 0.6667, 0.4175], ["N", 0.3333, 0.1667, 0.4175], ["N", 0.5, 0.5, 0.4175], ["N", 0.6667, 0.8333, 0.4175], ["N", 0.5, 0.0, 0.4175], ["N", 0.6667, 0.3333, 0.4175], ["N", 0.8333, 0.6667, 0.4175], ["N", 0.8333, 0.1667, 0.4175], ["Ga", 0.0, 0.5, 0.3758], ["Ga", 0.1667, 0.8333, 0.3758], ["Ga", 0.0, 0.0, 0.3758], ["Ga", 0.1667, 0.3333, 0.3758], ["Ga", 0.3333, 0.6667, 0.3758], ["Ga", 0.3333, 0.1667, 0.3758], ["Ga", 0.5, 0.5, 0.3758], ["Ga", 0.6667, 0.8333, 0.3758], ["Ga", 0.5, 0.0, 0.3758], ["Ga", 0.6667, 0.3333, 0.3758], ["Ga", 0.8333, 0.6667, 0.3758], ["Ga", 0.8333, 0.1667, 0.3758], ["N", 0.1667, 0.6667, 0.3622], ["N", 0.3333, 1.0, 0.3622], ["N", 0.1667, 0.1667, 0.3622], ["N", 0.3333, 0.5, 0.3622], ["N", 0.5, 0.8333, 0.3622], ["N", 0.5, 0.3333, 0.3622], ["N", 0.6667, 0.6667, 0.3622], ["N", 0.8333, 1.0, 0.3622], ["N", 0.6667, 0.1667, 0.3622], ["N", 0.8333, 0.5, 0.3622], ["N", 0.0, 0.8333, 0.3622], ["N", 1.0, 0.3333, 0.3622], ["H", 0.3333, 1.0, 0.3405], ["H", 0.1667, 0.1667, 0.3405], ["H", 0.3333, 0.5, 0.3405], ["H", 0.5, 0.8333, 0.3405], ["H", 0.6667, 0.6667, 0.3405], ["H", 0.6667, 0.1667, 0.3405], ["H", 0.8333, 0.5, 0.3405], ["H", 0.0, 0.8333, 0.3405], ["H", 1.0, 0.3333, 0.3405], ["Ga", 0.0018, 0.4969, 0.0007], ["Ga", 0.1603, 0.825, 0.9994], ["Ga", 0.9982, 0.9972, 0.0066], ["Ga", 0.1669, 0.3355, 0.9996], ["Ga", 0.3314, 0.6632, 0.9997], ["Ga", 0.3333, 0.1629, 0.9992], ["Ga", 0.4976, 0.4987, 0.9986], ["Ga", 0.6592, 0.8293, 0.9992], ["Ga", 0.4951, 0.9939, 0.9998], ["Ga", 0.6672, 0.3323, 0.9985], ["Ga", 0.828, 0.6633, 0.0004], ["Ga", 0.8362, 0.1686, 0.9998], ["N", 0.1664, 0.6633, 0.0141], ["N", 0.3291, 0.9952, 0.0134], ["N", 0.1665, 0.1664, 0.0128], ["N", 0.333, 0.4975, 0.0138], ["N", 0.4966, 0.8306, 0.0142], ["N", 0.4998, 0.3322, 0.0127], ["N", 0.6622, 0.6652, 0.0136], ["N", 0.8298, 0.9973, 0.0129], ["N", 0.6652, 0.1634, 0.0125], ["N", 0.8331, 0.4979, 0.0135], ["N", 0.9955, 0.8296, 0.0144], ["N", 0.0007, 0.3302, 0.0147], ["Ga", 0.1672, 0.6662, 0.0551], ["Ga", 0.333, 0.9992, 0.0547], ["Ga", 0.1688, 0.1688, 0.0554], ["Ga", 0.334, 0.5003, 0.0549], ["Ga", 0.4991, 0.8329, 0.0551], ["Ga", 0.5007, 0.334, 0.0544], ["Ga", 0.6654, 0.6661, 0.0548], ["Ga", 0.8308, 0.9995, 0.0555], ["Ga", 0.666, 0.1665, 0.0545], ["Ga", 0.8331, 0.4992, 0.0548], ["Ga", 0.9996, 0.831, 0.056], ["Ga", 0.0004, 0.3333, 0.0554], ["N", 0.0, 0.5, 0.0689], ["N", 0.1667, 0.8333, 0.0689], ["N", 0.0, 0.0, 0.0689], ["N", 0.1667, 0.3333, 0.0689], ["N", 0.3333, 0.6667, 0.0689], ["N", 0.3333, 0.1667, 0.0689], ["N", 0.5, 0.5, 0.0689], ["N", 0.6667, 0.8333, 0.0689], ["N", 0.5, 0.0, 0.0689], ["N", 0.6667, 0.3333, 0.0689], ["N", 0.8333, 0.6667, 0.0689], ["N", 0.8333, 0.1667, 0.0689], ["Ga", 0.0, 0.5, 0.1105], ["Ga", 0.1667, 0.8333, 0.1105], ["Ga", 0.0, 0.0, 0.1105], ["Ga", 0.1667, 0.3333, 0.1105], ["Ga", 0.3333, 0.6667, 0.1105], ["Ga", 0.3333, 0.1667, 0.1105], ["Ga", 0.5, 0.5, 0.1105], ["Ga", 0.6667, 0.8333, 0.1105], ["Ga", 0.5, 0.0, 0.1105], ["Ga", 0.6667, 0.3333, 0.1105], ["Ga", 0.8333, 0.6667, 0.1105], ["Ga", 0.8333, 0.1667, 0.1105], ["N", 0.1667, 0.6667, 0.1241], ["N", 0.3333, 1.0, 0.1241], ["N", 0.1667, 0.1667, 0.1241], ["N", 0.3333, 0.5, 0.1241], ["N", 0.5, 0.8333, 0.1241], ["N", 0.5, 0.3333, 0.1241], ["N", 0.6667, 0.6667, 0.1241], ["N", 0.8333, 1.0, 0.1241], ["N", 0.6667, 0.1667, 0.1241], ["N", 0.8333, 0.5, 0.1241], ["N", 0.0, 0.8333, 0.1241], ["N", 1.0, 0.3333, 0.1241], ["Ga", 0.1667, 0.6667, 0.1657], ["Ga", 0.3333, 1.0, 0.1657], ["Ga", 0.1667, 0.1667, 0.1657], ["Ga", 0.3333, 0.5, 0.1657], ["Ga", 0.5, 0.8333, 0.1657], ["Ga", 0.5, 0.3333, 0.1657], ["Ga", 0.6667, 0.6667, 0.1657], ["Ga", 0.8333, 1.0, 0.1657], ["Ga", 0.6667, 0.1667, 0.1657], ["Ga", 0.8333, 0.5, 0.1657], ["Ga", 0.0, 0.8333, 0.1657], ["Ga", 1.0, 0.3333, 0.1657], ["N", 0.0, 0.5, 0.1793], ["N", 0.1667, 0.8333, 0.1793], ["N", 0.0, 0.0, 0.1793], ["N", 0.1667, 0.3333, 0.1793], ["N", 0.3333, 0.6667, 0.1793], ["N", 0.3333, 0.1667, 0.1793], ["N", 0.5, 0.5, 0.1793], ["N", 0.6667, 0.8333, 0.1793], ["N", 0.5, 0.0, 0.1793], ["N", 0.6667, 0.3333, 0.1793], ["N", 0.8333, 0.6667, 0.1793], ["N", 0.8333, 0.1667, 0.1793], ["Ga", 0.0, 0.5, 0.221], ["Ga", 0.1667, 0.8333, 0.221], ["Ga", 0.0, 0.0, 0.221], ["Ga", 0.1667, 0.3333, 0.221], ["Ga", 0.3333, 0.6667, 0.221], ["Ga", 0.3333, 0.1667, 0.221], ["Ga", 0.5, 0.5, 0.221], ["Ga", 0.6667, 0.8333, 0.221], ["Ga", 0.5, 0.0, 0.221], ["Ga", 0.6667, 0.3333, 0.221], ["Ga", 0.8333, 0.6667, 0.221], ["Ga", 0.8333, 0.1667, 0.221], ["N", 0.1667, 0.6667, 0.2346], ["N", 0.3333, 1.0, 0.2346], ["N", 0.1667, 0.1667, 0.2346], ["N", 0.3333, 0.5, 0.2346], ["N", 0.5, 0.8333, 0.2346], ["N", 0.5, 0.3333, 0.2346], ["N", 0.6667, 0.6667, 0.2346], ["N", 0.8333, 1.0, 0.2346], ["N", 0.6667, 0.1667, 0.2346], ["N", 0.8333, 0.5, 0.2346], ["N", 0.0, 0.8333, 0.2346], ["N", 1.0, 0.3333, 0.2346], ["H", 0.3333, 1.0, 0.2563], ["H", 0.1667, 0.1667, 0.2563], ["H", 0.3333, 0.5, 0.2563], ["H", 0.5, 0.8333, 0.2563], ["H", 0.6667, 0.6667, 0.2563], ["H", 0.6667, 0.1667, 0.2563], ["H", 0.8333, 0.5, 0.2563], ["H", 0.0, 0.8333, 0.2563], ["H", 1.0, 0.3333, 0.2563], ["Er", 0.322, 0.4994, 0.7103], ["O", 0.8278, 0.4325, 0.855], ["Ti", 0.7303, 0.265, 0.7632], ["Ti", 0.6555, 0.645, 0.7099], ["O", 0.7592, 0.4017, 0.7915], ["O", 0.5145, 0.6851, 0.6947], ["Er", 0.3084, 0.0005, 0.6696], ["Er", 0.1747, 0.6552, 0.8857], ["Er", 0.8495, 0.1381, 0.7141], ["O", 0.3013, 0.3197, 0.6826], ["O", 0.8531, 0.8344, 0.9107], ["O", 0.6799, 0.129, 0.7889], ["O", 0.5239, 0.0218, 0.6372], ["O", 0.1709, 0.9969, 0.806], ["O", 0.0134, 0.2034, 0.6815], ["O", 0.1695, 0.3537, 0.9604], ["Ti", 0.8411, 0.7666, 0.8259], ["O", 0.8903, 0.9491, 0.8108], ["O", 0.7669, 0.6884, 0.7396], ["O", 0.3363, 0.154, 0.9605], ["O", 0.0999, 0.4933, 0.8515], ["O", 0.8363, 0.2039, 0.6338], ["O", 0.1305, 0.3045, 0.6346], ["O", 0.8661, 0.3466, 0.915], ["O", 0.074, 0.2238, 0.8538], ["O", 0.9914, 0.909, 0.8539], ["Ti", 0.4963, 0.4694, 0.8242], ["O", 0.9294, 0.0467, 0.7436], ["Er", 0.8809, 0.5382, 0.937], ["O", 0.8984, 0.2749, 0.7538], ["O", 0.9973, 0.0045, 0.6363], ["Ti", 0.6856, 0.1695, 0.6575], ["O", 0.4861, 0.1374, 0.911], ["Ti", 0.9818, 0.8335, 0.8903], ["O", 0.3345, 0.0677, 0.7216], ["Ti", 0.3228, 0.5025, 0.9344], ["Er", 0.6749, 0.6869, 0.9336], ["O", 0.6743, 0.3424, 0.6375], ["Er", 0.4971, 0.3658, 0.6608], ["O", 0.1714, 0.4946, 0.9155], ["Ti", 0.274, 0.9923, 0.8365], ["O", 0.6963, 0.1429, 0.8665], ["O", 0.6824, 0.4939, 0.9106], ["Er", 0.5261, 0.8282, 0.664], ["O", 0.4875, 0.9769, 0.9603], ["Er", 0.9144, 0.2814, 0.8718], ["O", 0.3265, 0.8156, 0.6819], ["O", 0.0983, 0.2139, 0.801], ["O", 0.6081, 0.3214, 0.7441], ["Er", 0.6455, 0.5132, 0.7667], ["O", 0.3456, 0.6579, 0.961], ["O", 0.849, 0.3232, 0.6804], ["Er", 0.9619, 0.5119, 0.8155], ["Er", 0.679, 0.156, 0.9342], ["Er", 0.2821, 0.9638, 0.9365], ["O", 0.8059, 0.8259, 0.6871], ["Er", 0.1034, 0.0103, 0.7306], ["O", 0.505, 0.5117, 0.7325], ["Ti", 0.4839, 0.8204, 0.9363], ["O", 0.9987, 0.4762, 0.9623], ["O", 0.806, 0.65, 0.9621], ["O", 0.3399, 0.8225, 0.9123], ["O", 0.3349, 0.3601, 0.9128], ["O", 0.6851, 0.0366, 0.6803], ["Er", 0.6703, 0.2368, 0.8281], ["Ti", 0.0809, 0.0724, 0.8261], ["Ti", 0.1952, 0.6799, 0.6589], ["O", 0.5301, 0.1839, 0.6811], ["O", 0.327, 0.4612, 0.8321], ["Ti", 0.7221, 0.4976, 0.8719], ["O", 0.4733, 0.6601, 0.9163], ["Ti", 0.1536, 0.1798, 0.6633], ["O", 0.9035, 0.2809, 0.8221], ["O", 0.4674, 0.3713, 0.7946], ["O", 0.6109, 0.957, 0.9126], ["Ti", 0.0922, 0.6754, 0.7246], ["O", 0.6549, 0.6327, 0.81], ["O", 0.1627, 0.4993, 0.6768], ["O", 0.1557, 0.3527, 0.7381], ["O", 0.9962, 0.6706, 0.8992], ["O", 0.566, 0.3907, 0.8511], ["O", 0.2228, 0.617, 0.7342], ["O", 0.1315, 0.8078, 0.9619], ["O", 0.6893, 0.8399, 0.6344], ["Ti", 0.0082, 0.3283, 0.9382], ["O", 0.4882, 0.4941, 0.959], ["Ti", 0.0917, 0.4528, 0.7543], ["O", 0.0011, 0.2119, 0.9094], ["Er", 0.8826, 0.1123, 0.7857], ["O", 0.0956, 0.8238, 0.739], ["O", 0.4595, 0.0737, 0.8359], ["Ti", 0.0161, 0.3504, 0.659], ["O", 0.2428, 0.1236, 0.8529], ["O", 0.6391, 0.8251, 0.9605], ["O", 0.0418, 0.6589, 0.6862], ["O", 0.6448, 0.1182, 0.7323], ["O", 0.7801, 0.6735, 0.8623], ["Er", 0.4871, 0.9944, 0.8796], ["Er", 0.1674, 0.1857, 0.8916], ["O", 0.1403, 0.9836, 0.9062], ["Ti", 0.5193, 0.1698, 0.7205], ["O", 0.1226, 0.4815, 0.7932], ["Er", 0.4903, 0.3205, 0.9338], ["O", 0.1827, 0.8254, 0.6377], ["O", 0.9662, 0.5262, 0.7443], ["O", 0.8473, 0.6866, 0.6362], ["O", 0.67, 0.3286, 0.959], ["O", 0.3136, 0.1648, 0.6387], ["O", 0.1338, 0.029, 0.6849], ["O", 0.6743, 0.5159, 0.6869], ["O", 0.9379, 0.697, 0.8123], ["O", 0.8578, 0.1841, 0.9608], ["Er", 0.8467, 0.5212, 0.6647], ["O", 0.3394, 0.6882, 0.6357], ["Ti", 0.8435, 0.8427, 0.6512], ["Ti", 0.1406, 0.3753, 0.8256], ["O", 0.0145, 0.5095, 0.6361], ["O", 0.2529, 0.8463, 0.8594], ["O", 0.5027, 0.5117, 0.6342]]}, "definitions": "The barrier for holes is the channel's valence edge less the insulator's, and that for electrons is the insulator's conduction edge less the channel's. By our own rule, the glass's valence edge passes over one filled level for every 20 anions, which in oxides usually puts it 0.2 to 0.7 eV under the highest, and with nitrogen can put it further. Its conduction edge passes over up to as many empty levels that are spread over fewer than ten atoms.", "run_times": ["r²SCAN and HSE06 on the channel's crystal in our DFT code (4 atoms): 11 s on 16 vCPUs (Intel Xeon).", "melt, quench and vibrations of the glass with PET-MAD, 6 runs (99 atoms): 1,523 to 1,860 s each on 4 vCPUs (AMD EPYC).", "r²SCAN relaxation of the glass in our DFT code, 6 runs (99 atoms): 269 to 565 s each on 16 vCPUs (Intel Xeon).", "levels of the glass in our DFT code, once with HSE06 and twice with dielectric-dependent PBE0, 6 runs (99 atoms): 310 to 851 s each on 16 vCPUs (Intel Xeon).", "melt and quench of the insulator on the channel with PET-MAD, 10 runs (287 atoms): 720 to 1,606 s each on 16 vCPUs (AMD EPYC, Intel Xeon).", "r²SCAN relaxation of the stack in our DFT code, 10 runs (377 atoms): 509 to 1,516 s each on 16 vCPUs (AMD EPYC, Intel Xeon)."]}